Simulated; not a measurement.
{"material": "amorphous Si₀.₅Zr₀.₅O₁.₇₁N₀.₁₉ on 4H-SiC", "family": "amorphous insulators on GaN and silicon carbide", "design": {"channel": "4H-SiC", "host": "Zr", "guest": "Si", "share": 0.5, "nitrogen": 0.1}, "what": "one periodic stack of amorphous Si₀.₅Zr₀.₅O₁.₇₁N₀.₁₉ and 4H-SiC(0001), with two interfaces", "formula": "Zr18C120H24N8O72Si138", "method": "Quenched from the melt with the learned potential PET-MAD, and partly relaxed in r²SCAN with the channel's inner planes held. The barriers use this stack's line-up, HSE06 edges for the channel, and dielectric-dependent PBE0 edges for the vibrating glass. The channel is two mirrored halves, whose backs are capped with hydrogen and face each other across a gap.", "check_against_measurements": {"summary": "Barriers for holes were compared with 18 photoemission values from three groups, mostly of simple oxides on GaN. A change of insulator within one group's values was 0.63 eV off, against 1.03 eV for predicting no change, but among the metal oxides alone it was hardly better than predicting no change. Barriers for electrons failed the same check (1.6 eV off, no better than no change), and oxynitrides, the interface's own dipole and the other properties are unchecked.", "properties": {"barrier for holes": {"bar": "missed, with an error in a change of 0.63 eV, where 0.5 was allowed and predicting no change gives 1.03", "least_change_taken_as_resolved": "0.65 eV"}}, "failed": {"barrier for electrons": "an error in a change of 1.63 eV, against a bar of 0.50 and 1.60 for predicting no change"}}, "known_limit": "Against 12 measured cases on GaN and SiC, ten of this method's conduction edges were within about 0.8 eV, as often high as low. MgO's was about 3 eV too low, and that of an oxide of Al and Ti 1.5 eV too high. So a change in the barrier for electrons between insulators was no better than predicting none.", "caveats": ["By our own rule, a cell is partly crystallised if its cations' strongest Bragg peak is over half a perfect crystal's. Glassy ones have 0.15 to 0.4 of it, and some lie between.", "The hybrid's gaps of these glasses can miss those of real films by about 2 eV either way. Silica's is 9.9 eV against a measured 8.9 (Afanas'ev and Stesmans, 2000), and MgO's barriers on GaN are 2.3 eV for holes and 0.1 for electrons, against a measured 1.2 and 2.8 (Supardan and colleagues, 2019)."], "against_photoemission": "This very pair wasn't compared. In the check's SiO₂ on 4H-SiC, the insulator's conduction edge over the channel's valence edge is 0.13 eV above one group's measured value, and the barrier for holes is 0.88 eV above one group's measured value. Nitrogen moves the valence edge, and this design may miss by another amount.", "quench_ps": 13.8, "partly_crystallised": false, "strongest_bragg_peak_of_the_cations": 0.283, "barriers_ev": {"electrons": 1.375, "holes": 1.553}, "r2scan_gap_at_one_k_point_ev": 1.128, "largest_force_left_ev_angstrom": 0.094, "structure_from_learned_potential": {"lattice_angstrom": [[9.228, 5.328, 0.0], [-9.228, 5.328, 0.0], [0.0, 0.0, 45.448]], "sites_fractional": [["Si", 0.9998, 0.4979, 0.6024], ["Si", 0.1723, 0.8384, 0.6023], ["Si", 0.9958, 0.0002, 0.6037], ["Si", 0.1649, 0.3317, 0.6052], ["Si", 0.3331, 0.6687, 0.6046], ["Si", 0.3326, 0.1695, 0.6028], ["Si", 0.5038, 0.5042, 0.6048], ["Si", 0.6684, 0.8379, 0.6025], ["Si", 0.499, 0.0025, 0.6046], ["Si", 0.6656, 0.3343, 0.6038], ["Si", 0.8309, 0.6653, 0.601], ["Si", 0.8343, 0.1709, 0.6033], ["C", 0.1673, 0.668, 0.5892], ["C", 0.3362, 0.0042, 0.589], ["C", 0.164, 0.1655, 0.59], ["C", 0.3336, 0.5006, 0.5915], ["C", 0.4998, 0.836, 0.5903], ["C", 0.5005, 0.3364, 0.5897], ["C", 0.6664, 0.6698, 0.5888], ["C", 0.8337, 0.0036, 0.5889], ["C", 0.6651, 0.1675, 0.59], ["C", 0.8316, 0.4983, 0.5887], ["C", 0.0008, 0.835, 0.5897], ["C", 0.0017, 0.3334, 0.589], ["Si", 0.167, 0.6667, 0.5478], ["Si", 0.3342, 0.0008, 0.5476], ["Si", 0.1657, 0.1664, 0.5481], ["Si", 0.3331, 0.4999, 0.5488], ["Si", 0.4998, 0.834, 0.5481], ["Si", 0.5003, 0.3342, 0.548], ["Si", 0.6661, 0.6669, 0.5475], ["Si", 0.8336, 0.0009, 0.5476], ["Si", 0.666, 0.1666, 0.5481], ["Si", 0.8326, 0.4991, 0.5474], ["Si", 0.0003, 0.834, 0.5477], ["Si", 0.0006, 0.3332, 0.5478], ["C", 0.1667, 0.5, 0.5339], ["C", 0.3333, 0.8333, 0.5339], ["C", 0.1667, 1.0, 0.5339], ["C", 0.3333, 0.3333, 0.5339], ["C", 0.5, 0.6667, 0.5339], ["C", 0.5, 0.1667, 0.5339], ["C", 0.6667, 0.5, 0.5339], ["C", 0.8333, 0.8333, 0.5339], ["C", 0.6667, 1.0, 0.5339], ["C", 0.8333, 0.3333, 0.5339], ["C", 0.0, 0.6667, 0.5339], ["C", 0.0, 0.1667, 0.5339], ["Si", 0.1667, 0.5, 0.4922], ["Si", 0.3333, 0.8333, 0.4922], ["Si", 0.1667, 1.0, 0.4922], ["Si", 0.3333, 0.3333, 0.4922], ["Si", 0.5, 0.6667, 0.4922], ["Si", 0.5, 0.1667, 0.4922], ["Si", 0.6667, 0.5, 0.4922], ["Si", 0.8333, 0.8333, 0.4922], ["Si", 0.6667, 1.0, 0.4922], ["Si", 0.8333, 0.3333, 0.4922], ["Si", 0.0, 0.6667, 0.4922], ["Si", 0.0, 0.1667, 0.4922], ["C", 0.1667, 0.6667, 0.4783], ["C", 0.3333, 0.0, 0.4783], ["C", 0.1667, 0.1667, 0.4783], ["C", 0.3333, 0.5, 0.4783], ["C", 0.5, 0.8333, 0.4783], ["C", 0.5, 0.3333, 0.4783], ["C", 0.6667, 0.6667, 0.4783], ["C", 0.8333, 0.0, 0.4783], ["C", 0.6667, 0.1667, 0.4783], ["C", 0.8333, 0.5, 0.4783], ["C", 0.0, 0.8333, 0.4783], ["C", 0.0, 0.3333, 0.4783], ["Si", 0.1667, 0.6667, 0.4368], ["Si", 0.3333, 0.0, 0.4368], ["Si", 0.1667, 0.1667, 0.4368], ["Si", 0.3333, 0.5, 0.4368], ["Si", 0.5, 0.8333, 0.4368], ["Si", 0.5, 0.3333, 0.4368], ["Si", 0.6667, 0.6667, 0.4368], ["Si", 0.8333, 0.0, 0.4368], ["Si", 0.6667, 0.1667, 0.4368], ["Si", 0.8333, 0.5, 0.4368], ["Si", 0.0, 0.8333, 0.4368], ["Si", 0.0, 0.3333, 0.4368], ["C", 1.0, 0.5, 0.423], ["C", 0.1667, 0.8333, 0.423], ["C", 0.0, 0.0, 0.423], ["C", 0.1667, 0.3333, 0.423], ["C", 0.3333, 0.6667, 0.423], ["C", 0.3333, 0.1667, 0.423], ["C", 0.5, 0.5, 0.423], ["C", 0.6667, 0.8333, 0.423], ["C", 0.5, 1.0, 0.423], ["C", 0.6667, 0.3333, 0.423], ["C", 0.8333, 0.6667, 0.423], ["C", 0.8333, 0.1667, 0.423], ["Si", 1.0, 0.5, 0.3814], ["Si", 0.1667, 0.8333, 0.3814], ["Si", 0.0, 0.0, 0.3814], ["Si", 0.1667, 0.3333, 0.3814], ["Si", 0.3333, 0.6667, 0.3814], ["Si", 0.3333, 0.1667, 0.3814], ["Si", 0.5, 0.5, 0.3814], ["Si", 0.6667, 0.8333, 0.3814], ["Si", 0.5, 1.0, 0.3814], ["Si", 0.6667, 0.3333, 0.3814], ["Si", 0.8333, 0.6667, 0.3814], ["Si", 0.8333, 0.1667, 0.3814], ["C", 0.1667, 0.6667, 0.3675], ["C", 0.3333, 0.0, 0.3675], ["C", 0.1667, 0.1667, 0.3675], ["C", 0.3333, 0.5, 0.3675], ["C", 0.5, 0.8333, 0.3675], ["C", 0.5, 0.3333, 0.3675], ["C", 0.6667, 0.6667, 0.3675], ["C", 0.8333, 0.0, 0.3675], ["C", 0.6667, 0.1667, 0.3675], ["C", 0.8333, 0.5, 0.3675], ["C", 0.0, 0.8333, 0.3675], ["C", 0.0, 0.3333, 0.3675], ["H", 0.1667, 0.6667, 0.344], ["H", 0.3333, 0.0, 0.344], ["H", 0.1667, 0.1667, 0.344], ["H", 0.3333, 0.5, 0.344], ["H", 0.5, 0.8333, 0.344], ["H", 0.5, 0.3333, 0.344], ["H", 0.6667, 0.6667, 0.344], ["H", 0.8333, 0.0, 0.344], ["H", 0.6667, 0.1667, 0.344], ["H", 0.8333, 0.5, 0.344], ["H", 0.0, 0.8333, 0.344], ["H", 0.0, 0.3333, 0.344], ["Si", 0.9984, 0.5006, 0.9971], ["Si", 0.1648, 0.8337, 0.0073], ["Si", 0.9984, 0.0035, 0.0005], ["Si", 0.1694, 0.3352, 0.0007], ["Si", 0.3312, 0.6606, 0.998], ["Si", 0.3321, 0.1704, 0.9964], ["Si", 0.4951, 0.5047, 0.9992], ["Si", 0.6671, 0.8395, 0.0008], ["Si", 0.5004, 0.9999, 0.0013], ["Si", 0.6665, 0.335, 0.999], ["Si", 0.83, 0.6653, 0.0], ["Si", 0.8331, 0.1705, 0.0024], ["C", 0.1659, 0.6665, 0.0126], ["C", 0.333, 0.0032, 0.0122], ["C", 0.1675, 0.1664, 0.0134], ["C", 0.3316, 0.501, 0.0155], ["C", 0.4966, 0.8312, 0.0136], ["C", 0.4985, 0.3351, 0.0118], ["C", 0.6657, 0.6703, 0.0132], ["C", 0.833, 0.0031, 0.0151], ["C", 0.6643, 0.1685, 0.0149], ["C", 0.8335, 0.5006, 0.0131], ["C", 0.998, 0.834, 0.014], ["C", 0.0008, 0.3367, 0.0134], ["Si", 0.1664, 0.6654, 0.0555], ["Si", 0.334, 0.0018, 0.0557], ["Si", 0.1676, 0.1673, 0.0551], ["Si", 0.3335, 0.5005, 0.0557], ["Si", 0.4995, 0.8321, 0.0553], ["Si", 0.4992, 0.3337, 0.0543], ["Si", 0.6658, 0.6669, 0.0551], ["Si", 0.8333, 0.0006, 0.056], ["Si", 0.6665, 0.1673, 0.0559], ["Si", 0.8332, 0.4995, 0.0549], ["Si", 0.9991, 0.8332, 0.0562], ["Si", 0.0002, 0.3343, 0.0552], ["C", 0.1667, 0.5, 0.0691], ["C", 0.3333, 0.8333, 0.0691], ["C", 0.1667, 1.0, 0.0691], ["C", 0.3333, 0.3333, 0.0691], ["C", 0.5, 0.6667, 0.0691], ["C", 0.5, 0.1667, 0.0691], ["C", 0.6667, 0.5, 0.0691], ["C", 0.8333, 0.8333, 0.0691], ["C", 0.6667, 1.0, 0.0691], ["C", 0.8333, 0.3333, 0.0691], ["C", 0.0, 0.6667, 0.0691], ["C", 0.0, 0.1667, 0.0691], ["Si", 0.1667, 0.5, 0.1108], ["Si", 0.3333, 0.8333, 0.1108], ["Si", 0.1667, 1.0, 0.1108], ["Si", 0.3333, 0.3333, 0.1108], ["Si", 0.5, 0.6667, 0.1108], ["Si", 0.5, 0.1667, 0.1108], ["Si", 0.6667, 0.5, 0.1108], ["Si", 0.8333, 0.8333, 0.1108], ["Si", 0.6667, 1.0, 0.1108], ["Si", 0.8333, 0.3333, 0.1108], ["Si", 0.0, 0.6667, 0.1108], ["Si", 0.0, 0.1667, 0.1108], ["C", 0.1667, 0.6667, 0.1247], ["C", 0.3333, 0.0, 0.1247], ["C", 0.1667, 0.1667, 0.1247], ["C", 0.3333, 0.5, 0.1247], ["C", 0.5, 0.8333, 0.1247], ["C", 0.5, 0.3333, 0.1247], ["C", 0.6667, 0.6667, 0.1247], ["C", 0.8333, 0.0, 0.1247], ["C", 0.6667, 0.1667, 0.1247], ["C", 0.8333, 0.5, 0.1247], ["C", 0.0, 0.8333, 0.1247], ["C", 0.0, 0.3333, 0.1247], ["Si", 0.1667, 0.6667, 0.1662], ["Si", 0.3333, 0.0, 0.1662], ["Si", 0.1667, 0.1667, 0.1662], ["Si", 0.3333, 0.5, 0.1662], ["Si", 0.5, 0.8333, 0.1662], ["Si", 0.5, 0.3333, 0.1662], ["Si", 0.6667, 0.6667, 0.1662], ["Si", 0.8333, 0.0, 0.1662], ["Si", 0.6667, 0.1667, 0.1662], ["Si", 0.8333, 0.5, 0.1662], ["Si", 0.0, 0.8333, 0.1662], ["Si", 0.0, 0.3333, 0.1662], ["C", 1.0, 0.5, 0.1799], ["C", 0.1667, 0.8333, 0.1799], ["C", 0.0, 0.0, 0.1799], ["C", 0.1667, 0.3333, 0.1799], ["C", 0.3333, 0.6667, 0.1799], ["C", 0.3333, 0.1667, 0.1799], ["C", 0.5, 0.5, 0.1799], ["C", 0.6667, 0.8333, 0.1799], ["C", 0.5, 1.0, 0.1799], ["C", 0.6667, 0.3333, 0.1799], ["C", 0.8333, 0.6667, 0.1799], ["C", 0.8333, 0.1667, 0.1799], ["Si", 1.0, 0.5, 0.2216], ["Si", 0.1667, 0.8333, 0.2216], ["Si", 0.0, 0.0, 0.2216], ["Si", 0.1667, 0.3333, 0.2216], ["Si", 0.3333, 0.6667, 0.2216], ["Si", 0.3333, 0.1667, 0.2216], ["Si", 0.5, 0.5, 0.2216], ["Si", 0.6667, 0.8333, 0.2216], ["Si", 0.5, 1.0, 0.2216], ["Si", 0.6667, 0.3333, 0.2216], ["Si", 0.8333, 0.6667, 0.2216], ["Si", 0.8333, 0.1667, 0.2216], ["C", 0.1667, 0.6667, 0.2355], ["C", 0.3333, 0.0, 0.2355], ["C", 0.1667, 0.1667, 0.2355], ["C", 0.3333, 0.5, 0.2355], ["C", 0.5, 0.8333, 0.2355], ["C", 0.5, 0.3333, 0.2355], ["C", 0.6667, 0.6667, 0.2355], ["C", 0.8333, 0.0, 0.2355], ["C", 0.6667, 0.1667, 0.2355], ["C", 0.8333, 0.5, 0.2355], ["C", 0.0, 0.8333, 0.2355], ["C", 0.0, 0.3333, 0.2355], ["H", 0.1667, 0.6667, 0.259], ["H", 0.3333, 0.0, 0.259], ["H", 0.1667, 0.1667, 0.259], ["H", 0.3333, 0.5, 0.259], ["H", 0.5, 0.8333, 0.259], ["H", 0.5, 0.3333, 0.259], ["H", 0.6667, 0.6667, 0.259], ["H", 0.8333, 0.0, 0.259], ["H", 0.6667, 0.1667, 0.259], ["H", 0.8333, 0.5, 0.259], ["H", 0.0, 0.8333, 0.259], ["H", 0.0, 0.3333, 0.259], ["Si", 0.5411, 0.2761, 0.8762], ["Zr", 0.4387, 0.4035, 0.7278], ["O", 0.6793, 0.8776, 0.964], ["Zr", 0.4756, 0.1763, 0.6675], ["O", 0.2667, 0.3516, 0.7052], ["O", 0.9207, 0.5289, 0.9034], ["O", 0.1612, 0.7107, 0.6916], ["O", 0.6763, 0.7423, 0.9131], ["O", 0.7934, 0.7784, 0.6815], ["Zr", 0.1612, 0.8735, 0.8344], ["O", 0.3398, 0.6876, 0.6403], ["N", 0.397, 0.234, 0.7986], ["O", 0.7221, 0.458, 0.8215], ["O", 0.3373, 0.1725, 0.6387], ["O", 0.534, 0.4166, 0.866], ["O", 0.5887, 0.604, 0.7131], ["Si", 0.0723, 0.0788, 0.884], ["O", 0.8245, 0.019, 0.6871], ["O", 0.5435, 0.0433, 0.7958], ["O", 0.6328, 0.9121, 0.8765], ["Si", 0.1999, 0.013, 0.7178], ["O", 0.762, 0.7616, 0.7963], ["O", 0.1137, 0.0045, 0.8579], ["O", 0.4252, 0.1804, 0.9017], ["Zr", 0.8247, 0.3629, 0.9319], ["O", 0.042, 0.4339, 0.8627], ["O", 0.5186, 0.0031, 0.9654], ["O", 0.6993, 0.3224, 0.8906], ["O", 0.0794, 0.5424, 0.7552], ["N", 0.6111, 0.865, 0.7603], ["Zr", 0.6111, 0.5586, 0.8329], ["O", 0.5187, 0.3526, 0.6906], ["Zr", 0.9329, 0.25, 0.78], ["O", 0.9726, 0.9926, 0.6406], ["Si", 0.4942, 0.9247, 0.767], ["N", 0.0041, 0.502, 0.9594], ["N", 0.1985, 0.4809, 0.9165], ["O", 0.8675, 0.9042, 0.7424], ["O", 0.1561, 0.0892, 0.9148], ["O", 0.1678, 0.2701, 0.7875], ["Si", 0.6381, 0.1967, 0.733], ["O", 0.8122, 0.162, 0.966], ["O", 0.6032, 0.855, 0.8193], ["O", 0.7317, 0.7311, 0.8569], ["O", 0.0944, 0.716, 0.8007], ["Zr", 1.0, 0.622, 0.7249], ["O", 0.1749, 0.7279, 0.9202], ["Si", 0.237, 0.1528, 0.782], ["O", 0.1876, 0.3363, 0.9657], ["Zr", 0.0088, 0.6661, 0.6581], ["O", 0.8283, 0.6763, 0.9647], ["O", 0.6564, 0.2036, 0.6973], ["O", 0.6836, 0.852, 0.6385], ["O", 0.8304, 0.6594, 0.6372], ["Zr", 0.5597, 0.9899, 0.841], ["O", 0.8531, 0.3147, 0.8101], ["O", 0.8633, 0.6249, 0.7533], ["Zr", 0.8426, 0.3803, 0.8523], ["Zr", 0.0943, 0.2263, 0.681], ["Zr", 0.5875, 0.2654, 0.7962], ["O", 0.3339, 0.1604, 0.9603], ["O", 0.6603, 0.3274, 0.6408], ["Zr", 0.847, 0.3271, 0.6697], ["O", 0.5911, 0.3065, 0.749], ["O", 0.1564, 0.3142, 0.6408], ["N", 0.9899, 0.4918, 0.6397], ["N", 0.3114, 0.6296, 0.9612], ["O", 0.106, 0.8547, 0.7343], ["O", 0.0586, 0.7144, 0.8631], ["O", 0.9826, 0.9909, 0.9656], ["O", 0.9885, 0.3233, 0.6962], ["O", 0.6809, 0.069, 0.9189], ["Si", 0.7244, 0.8281, 0.8825], ["O", 0.183, 0.8427, 0.6383], ["Si", 0.7078, 0.8806, 0.7911], ["O", 0.3494, 0.903, 0.8452], ["O", 0.2605, 0.1387, 0.7456], ["Si", 0.7941, 0.0925, 0.8909], ["Si", 0.3018, 0.4504, 0.7929], ["O", 0.559, 0.195, 0.8461], ["Zr", 0.3616, 0.8239, 0.672], ["N", 0.8847, 0.9938, 0.8923], ["Si", 0.0397, 0.6979, 0.8984], ["Si", 0.3173, 0.4665, 0.9443], ["Zr", 0.6836, 0.835, 0.7173], ["Si", 0.1672, 0.5924, 0.939], ["O", 0.9236, 0.2591, 0.9064], ["O", 0.1239, 0.2477, 0.876], ["O", 0.7764, 0.1595, 0.8596], ["Zr", 0.9416, 0.8188, 0.7689], ["O", 0.4752, 0.5161, 0.9645], ["O", 0.4121, 0.5013, 0.8199], ["O", 0.4873, 0.0065, 0.6418], ["O", 0.33, 0.7902, 0.7721], ["O", 0.3586, 0.366, 0.9226], ["O", 0.5063, 0.8288, 0.6978], ["Si", 0.3203, 0.2014, 0.9255], ["Zr", 0.6715, 0.5541, 0.6735], ["O", 0.8342, 0.181, 0.639], ["O", 0.1059, 0.0542, 0.697], ["Si", 0.0898, 0.367, 0.8901], ["O", 0.7872, 0.2271, 0.7502], ["N", 0.8551, 0.5294, 0.69], ["Zr", 0.8604, 0.8318, 0.9365], ["O", 0.9813, 0.801, 0.9096], ["O", 0.5307, 0.5173, 0.6402], ["O", 0.332, 0.0211, 0.6968], ["O", 0.6818, 0.3358, 0.9632], ["O", 0.5055, 0.0339, 0.741], ["Si", 0.6666, 0.0182, 0.9523], ["O", 0.3914, 0.4873, 0.7628], ["Si", 0.8229, 0.9169, 0.6606], ["O", 0.1226, 0.9893, 0.7942], ["O", 0.8485, 0.0506, 0.793], ["O", 0.2012, 0.5243, 0.7991], ["Si", 0.1779, 0.6482, 0.7821]]}, "structure_after_r2scan": {"lattice_angstrom": [[9.228, 5.328, 0.0], [-9.228, 5.328, 0.0], [0.0, 0.0, 45.448]], "sites_fractional": [["Si", 0.0003, 0.4966, 0.602], ["Si", 0.1723, 0.8371, 0.6021], ["Si", 0.9963, 0.9991, 0.6033], ["Si", 0.1663, 0.3311, 0.6047], ["Si", 0.3341, 0.6677, 0.6041], ["Si", 0.3334, 0.1682, 0.6028], ["Si", 0.5048, 0.5032, 0.6046], ["Si", 0.6694, 0.8372, 0.6022], ["Si", 0.4997, 0.001, 0.6042], ["Si", 0.6664, 0.3329, 0.6034], ["Si", 0.8319, 0.6642, 0.6009], ["Si", 0.8348, 0.1694, 0.6028], ["C", 0.168, 0.6671, 0.589], ["C", 0.3364, 0.0031, 0.589], ["C", 0.1651, 0.1647, 0.59], ["C", 0.3346, 0.4999, 0.5913], ["C", 0.5007, 0.8351, 0.5901], ["C", 0.501, 0.3352, 0.5897], ["C", 0.6674, 0.6691, 0.5888], ["C", 0.8343, 0.0027, 0.5886], ["C", 0.6658, 0.1664, 0.5898], ["C", 0.832, 0.4975, 0.5884], ["C", 0.0012, 0.8343, 0.5896], ["C", 0.0026, 0.3324, 0.5887], ["Si", 0.167, 0.6664, 0.5477], ["Si", 0.3342, 0.0006, 0.5476], ["Si", 0.1659, 0.1661, 0.5481], ["Si", 0.3334, 0.4998, 0.5487], ["Si", 0.4999, 0.8339, 0.5481], ["Si", 0.5004, 0.3339, 0.548], ["Si", 0.6663, 0.6668, 0.5475], ["Si", 0.8338, 0.0008, 0.5475], ["Si", 0.666, 0.1663, 0.548], ["Si", 0.8325, 0.4988, 0.5474], ["Si", 0.0003, 0.8338, 0.5477], ["Si", 0.0008, 0.333, 0.5476], ["C", 0.1667, 0.5, 0.5339], ["C", 0.3333, 0.8333, 0.5339], ["C", 0.1667, 1.0, 0.5339], ["C", 0.3333, 0.3333, 0.5339], ["C", 0.5, 0.6667, 0.5339], ["C", 0.5, 0.1667, 0.5339], ["C", 0.6667, 0.5, 0.5339], ["C", 0.8333, 0.8333, 0.5339], ["C", 0.6667, 1.0, 0.5339], ["C", 0.8333, 0.3333, 0.5339], ["C", 0.0, 0.6667, 0.5339], ["C", 0.0, 0.1667, 0.5339], ["Si", 0.1667, 0.5, 0.4922], ["Si", 0.3333, 0.8333, 0.4922], ["Si", 0.1667, 1.0, 0.4922], ["Si", 0.3333, 0.3333, 0.4922], ["Si", 0.5, 0.6667, 0.4922], ["Si", 0.5, 0.1667, 0.4922], ["Si", 0.6667, 0.5, 0.4922], ["Si", 0.8333, 0.8333, 0.4922], ["Si", 0.6667, 1.0, 0.4922], ["Si", 0.8333, 0.3333, 0.4922], ["Si", 0.0, 0.6667, 0.4922], ["Si", 0.0, 0.1667, 0.4922], ["C", 0.1667, 0.6667, 0.4783], ["C", 0.3333, 0.0, 0.4783], ["C", 0.1667, 0.1667, 0.4783], ["C", 0.3333, 0.5, 0.4783], ["C", 0.5, 0.8333, 0.4783], ["C", 0.5, 0.3333, 0.4783], ["C", 0.6667, 0.6667, 0.4783], ["C", 0.8333, 0.0, 0.4783], ["C", 0.6667, 0.1667, 0.4783], ["C", 0.8333, 0.5, 0.4783], ["C", 0.0, 0.8333, 0.4783], ["C", 0.0, 0.3333, 0.4783], ["Si", 0.1667, 0.6667, 0.4368], ["Si", 0.3333, 0.0, 0.4368], ["Si", 0.1667, 0.1667, 0.4368], ["Si", 0.3333, 0.5, 0.4368], ["Si", 0.5, 0.8333, 0.4368], ["Si", 0.5, 0.3333, 0.4368], ["Si", 0.6667, 0.6667, 0.4368], ["Si", 0.8333, 0.0, 0.4368], ["Si", 0.6667, 0.1667, 0.4368], ["Si", 0.8333, 0.5, 0.4368], ["Si", 0.0, 0.8333, 0.4368], ["Si", 0.0, 0.3333, 0.4368], ["C", 1.0, 0.5, 0.423], ["C", 0.1667, 0.8333, 0.423], ["C", 0.0, 0.0, 0.423], ["C", 0.1667, 0.3333, 0.423], ["C", 0.3333, 0.6667, 0.423], ["C", 0.3333, 0.1667, 0.423], ["C", 0.5, 0.5, 0.423], ["C", 0.6667, 0.8333, 0.423], ["C", 0.5, 1.0, 0.423], ["C", 0.6667, 0.3333, 0.423], ["C", 0.8333, 0.6667, 0.423], ["C", 0.8333, 0.1667, 0.423], ["Si", 1.0, 0.5, 0.3814], ["Si", 0.1667, 0.8333, 0.3814], ["Si", 0.0, 0.0, 0.3814], ["Si", 0.1667, 0.3333, 0.3814], ["Si", 0.3333, 0.6667, 0.3814], ["Si", 0.3333, 0.1667, 0.3814], ["Si", 0.5, 0.5, 0.3814], ["Si", 0.6667, 0.8333, 0.3814], ["Si", 0.5, 1.0, 0.3814], ["Si", 0.6667, 0.3333, 0.3814], ["Si", 0.8333, 0.6667, 0.3814], ["Si", 0.8333, 0.1667, 0.3814], ["C", 0.1667, 0.6667, 0.3675], ["C", 0.3333, 0.0, 0.3675], ["C", 0.1667, 0.1667, 0.3675], ["C", 0.3333, 0.5, 0.3675], ["C", 0.5, 0.8333, 0.3675], ["C", 0.5, 0.3333, 0.3675], ["C", 0.6667, 0.6667, 0.3675], ["C", 0.8333, 0.0, 0.3675], ["C", 0.6667, 0.1667, 0.3675], ["C", 0.8333, 0.5, 0.3675], ["C", 0.0, 0.8333, 0.3675], ["C", 0.0, 0.3333, 0.3675], ["H", 0.1667, 0.6667, 0.344], ["H", 0.3333, 0.0, 0.344], ["H", 0.1667, 0.1667, 0.344], ["H", 0.3333, 0.5, 0.344], ["H", 0.5, 0.8333, 0.344], ["H", 0.5, 0.3333, 0.344], ["H", 0.6667, 0.6667, 0.344], ["H", 0.8333, 0.0, 0.344], ["H", 0.6667, 0.1667, 0.344], ["H", 0.8333, 0.5, 0.344], ["H", 0.0, 0.8333, 0.344], ["H", 0.0, 0.3333, 0.344], ["Si", 0.9984, 0.4982, 0.9965], ["Si", 0.1647, 0.8316, 0.0069], ["Si", 0.9981, 0.001, 0.0003], ["Si", 0.1686, 0.3316, 0.0008], ["Si", 0.3306, 0.6579, 0.9978], ["Si", 0.3313, 0.1665, 0.9969], ["Si", 0.4946, 0.5013, 0.9988], ["Si", 0.6671, 0.8368, 0.0007], ["Si", 0.5005, 0.9976, 0.0011], ["Si", 0.6666, 0.3327, 0.9986], ["Si", 0.8305, 0.6631, 0.9999], ["Si", 0.8326, 0.168, 0.0021], ["C", 0.1656, 0.6645, 0.0123], ["C", 0.3334, 0.0007, 0.0125], ["C", 0.1668, 0.1636, 0.0136], ["C", 0.3316, 0.4985, 0.0153], ["C", 0.4963, 0.8288, 0.0134], ["C", 0.4986, 0.3329, 0.0116], ["C", 0.6654, 0.6676, 0.0129], ["C", 0.8328, 0.0011, 0.0149], ["C", 0.6643, 0.1666, 0.0147], ["C", 0.8334, 0.4984, 0.0129], ["C", 0.998, 0.8321, 0.0141], ["C", 0.0006, 0.3343, 0.0131], ["Si", 0.1662, 0.6652, 0.0554], ["Si", 0.3339, 0.0011, 0.0557], ["Si", 0.1673, 0.1666, 0.0551], ["Si", 0.3336, 0.5, 0.0555], ["Si", 0.4994, 0.8315, 0.0551], ["Si", 0.4993, 0.3333, 0.0542], ["Si", 0.6656, 0.6664, 0.0549], ["Si", 0.8333, 0.0005, 0.0558], ["Si", 0.6664, 0.1669, 0.0556], ["Si", 0.8332, 0.499, 0.0547], ["Si", 0.9992, 0.833, 0.0561], ["Si", 0.9999, 0.3337, 0.055], ["C", 0.1667, 0.5, 0.0691], ["C", 0.3333, 0.8333, 0.0691], ["C", 0.1667, 1.0, 0.0691], ["C", 0.3333, 0.3333, 0.0691], ["C", 0.5, 0.6667, 0.0691], ["C", 0.5, 0.1667, 0.0691], ["C", 0.6667, 0.5, 0.0691], ["C", 0.8333, 0.8333, 0.0691], ["C", 0.6667, 1.0, 0.0691], ["C", 0.8333, 0.3333, 0.0691], ["C", 0.0, 0.6667, 0.0691], ["C", 0.0, 0.1667, 0.0691], ["Si", 0.1667, 0.5, 0.1108], ["Si", 0.3333, 0.8333, 0.1108], ["Si", 0.1667, 1.0, 0.1108], ["Si", 0.3333, 0.3333, 0.1108], ["Si", 0.5, 0.6667, 0.1108], ["Si", 0.5, 0.1667, 0.1108], ["Si", 0.6667, 0.5, 0.1108], ["Si", 0.8333, 0.8333, 0.1108], ["Si", 0.6667, 1.0, 0.1108], ["Si", 0.8333, 0.3333, 0.1108], ["Si", 0.0, 0.6667, 0.1108], ["Si", 0.0, 0.1667, 0.1108], ["C", 0.1667, 0.6667, 0.1247], ["C", 0.3333, 0.0, 0.1247], ["C", 0.1667, 0.1667, 0.1247], ["C", 0.3333, 0.5, 0.1247], ["C", 0.5, 0.8333, 0.1247], ["C", 0.5, 0.3333, 0.1247], ["C", 0.6667, 0.6667, 0.1247], ["C", 0.8333, 0.0, 0.1247], ["C", 0.6667, 0.1667, 0.1247], ["C", 0.8333, 0.5, 0.1247], ["C", 0.0, 0.8333, 0.1247], ["C", 0.0, 0.3333, 0.1247], ["Si", 0.1667, 0.6667, 0.1662], ["Si", 0.3333, 0.0, 0.1662], ["Si", 0.1667, 0.1667, 0.1662], ["Si", 0.3333, 0.5, 0.1662], ["Si", 0.5, 0.8333, 0.1662], ["Si", 0.5, 0.3333, 0.1662], ["Si", 0.6667, 0.6667, 0.1662], ["Si", 0.8333, 0.0, 0.1662], ["Si", 0.6667, 0.1667, 0.1662], ["Si", 0.8333, 0.5, 0.1662], ["Si", 0.0, 0.8333, 0.1662], ["Si", 0.0, 0.3333, 0.1662], ["C", 1.0, 0.5, 0.1799], ["C", 0.1667, 0.8333, 0.1799], ["C", 0.0, 0.0, 0.1799], ["C", 0.1667, 0.3333, 0.1799], ["C", 0.3333, 0.6667, 0.1799], ["C", 0.3333, 0.1667, 0.1799], ["C", 0.5, 0.5, 0.1799], ["C", 0.6667, 0.8333, 0.1799], ["C", 0.5, 1.0, 0.1799], ["C", 0.6667, 0.3333, 0.1799], ["C", 0.8333, 0.6667, 0.1799], ["C", 0.8333, 0.1667, 0.1799], ["Si", 1.0, 0.5, 0.2216], ["Si", 0.1667, 0.8333, 0.2216], ["Si", 0.0, 0.0, 0.2216], ["Si", 0.1667, 0.3333, 0.2216], ["Si", 0.3333, 0.6667, 0.2216], ["Si", 0.3333, 0.1667, 0.2216], ["Si", 0.5, 0.5, 0.2216], ["Si", 0.6667, 0.8333, 0.2216], ["Si", 0.5, 1.0, 0.2216], ["Si", 0.6667, 0.3333, 0.2216], ["Si", 0.8333, 0.6667, 0.2216], ["Si", 0.8333, 0.1667, 0.2216], ["C", 0.1667, 0.6667, 0.2355], ["C", 0.3333, 0.0, 0.2355], ["C", 0.1667, 0.1667, 0.2355], ["C", 0.3333, 0.5, 0.2355], ["C", 0.5, 0.8333, 0.2355], ["C", 0.5, 0.3333, 0.2355], ["C", 0.6667, 0.6667, 0.2355], ["C", 0.8333, 0.0, 0.2355], ["C", 0.6667, 0.1667, 0.2355], ["C", 0.8333, 0.5, 0.2355], ["C", 0.0, 0.8333, 0.2355], ["C", 0.0, 0.3333, 0.2355], ["H", 0.1667, 0.6667, 0.259], ["H", 0.3333, 0.0, 0.259], ["H", 0.1667, 0.1667, 0.259], ["H", 0.3333, 0.5, 0.259], ["H", 0.5, 0.8333, 0.259], ["H", 0.5, 0.3333, 0.259], ["H", 0.6667, 0.6667, 0.259], ["H", 0.8333, 0.0, 0.259], ["H", 0.6667, 0.1667, 0.259], ["H", 0.8333, 0.5, 0.259], ["H", 0.0, 0.8333, 0.259], ["H", 0.0, 0.3333, 0.259], ["Si", 0.5375, 0.2576, 0.8775], ["Zr", 0.4466, 0.4026, 0.7282], ["O", 0.6794, 0.8727, 0.9639], ["Zr", 0.4793, 0.1741, 0.6673], ["O", 0.276, 0.3541, 0.7055], ["O", 0.924, 0.5111, 0.9011], ["O", 0.1666, 0.7058, 0.691], ["O", 0.6798, 0.7358, 0.9138], ["O", 0.7929, 0.7756, 0.6805], ["Zr", 0.1632, 0.8621, 0.8335], ["O", 0.3413, 0.6847, 0.6399], ["N", 0.4098, 0.2384, 0.7979], ["O", 0.7228, 0.4456, 0.8239], ["O", 0.3405, 0.1713, 0.6388], ["O", 0.5254, 0.3963, 0.8677], ["O", 0.5947, 0.6007, 0.7131], ["Si", 0.0745, 0.0663, 0.8839], ["O", 0.8264, 0.016, 0.6872], ["O", 0.5464, 0.0362, 0.7961], ["O", 0.6353, 0.902, 0.8768], ["Si", 0.2067, 0.0104, 0.7175], ["O", 0.7739, 0.7603, 0.7963], ["O", 0.1176, 0.9926, 0.8581], ["O", 0.4221, 0.1629, 0.9032], ["Zr", 0.8244, 0.351, 0.932], ["O", 0.048, 0.4199, 0.8618], ["O", 0.5187, 0.9984, 0.965], ["O", 0.6972, 0.3093, 0.8918], ["O", 0.0888, 0.5386, 0.7539], ["N", 0.6206, 0.862, 0.7607], ["Zr", 0.6023, 0.5365, 0.8351], ["O", 0.5239, 0.3495, 0.6909], ["Zr", 0.9405, 0.2462, 0.781], ["O", 0.9732, 0.9917, 0.6402], ["Si", 0.5015, 0.9186, 0.7671], ["N", 0.0036, 0.4974, 0.9585], ["N", 0.2002, 0.472, 0.9163], ["O", 0.8747, 0.8972, 0.7418], ["O", 0.1534, 0.0712, 0.9152], ["O", 0.1748, 0.2633, 0.7872], ["Si", 0.6477, 0.1898, 0.7331], ["O", 0.8106, 0.1582, 0.9655], ["O", 0.6105, 0.8505, 0.8193], ["O", 0.7266, 0.7148, 0.8573], ["O", 0.0995, 0.709, 0.7995], ["Zr", 0.0067, 0.6183, 0.7243], ["O", 0.1746, 0.7169, 0.9182], ["Si", 0.2475, 0.1494, 0.782], ["O", 0.1856, 0.3286, 0.9657], ["Zr", 0.0119, 0.6632, 0.6579], ["O", 0.8325, 0.6721, 0.9646], ["O", 0.663, 0.2009, 0.6975], ["O", 0.6852, 0.8529, 0.6381], ["O", 0.8335, 0.6565, 0.637], ["Zr", 0.5583, 0.977, 0.8412], ["O", 0.8532, 0.3065, 0.8107], ["O", 0.8719, 0.6207, 0.7532], ["Zr", 0.8478, 0.3729, 0.8537], ["Zr", 0.1062, 0.2296, 0.6806], ["Zr", 0.5966, 0.2591, 0.7966], ["O", 0.3305, 0.1488, 0.9611], ["O", 0.6621, 0.3252, 0.6406], ["Zr", 0.851, 0.323, 0.6691], ["O", 0.6039, 0.2998, 0.7499], ["O", 0.1606, 0.3156, 0.6404], ["N", 0.9911, 0.4893, 0.6392], ["N", 0.3096, 0.6226, 0.961], ["O", 0.1129, 0.8519, 0.7337], ["O", 0.0542, 0.6986, 0.8615], ["O", 0.9831, 0.9869, 0.9653], ["O", 0.9968, 0.3233, 0.6949], ["O", 0.6826, 0.0591, 0.9185], ["Si", 0.7249, 0.8162, 0.8825], ["O", 0.1828, 0.84, 0.6382], ["Si", 0.7171, 0.8763, 0.7915], ["O", 0.3474, 0.8839, 0.8445], ["O", 0.2694, 0.1359, 0.7454], ["Si", 0.7949, 0.0808, 0.8905], ["Si", 0.3052, 0.4431, 0.7931], ["O", 0.552, 0.177, 0.8475], ["Zr", 0.3666, 0.8202, 0.6717], ["N", 0.8867, 0.9826, 0.8911], ["Si", 0.0375, 0.683, 0.8968], ["Si", 0.3151, 0.456, 0.9443], ["Zr", 0.6892, 0.8323, 0.7171], ["Si", 0.168, 0.5854, 0.9382], ["O", 0.9256, 0.2476, 0.9059], ["O", 0.1289, 0.2359, 0.8765], ["O", 0.7764, 0.1498, 0.8597], ["Zr", 0.9485, 0.8143, 0.7687], ["O", 0.4742, 0.5102, 0.9639], ["O", 0.4093, 0.4936, 0.8212], ["O", 0.489, 0.0041, 0.6415], ["O", 0.3373, 0.7825, 0.7717], ["O", 0.3529, 0.3503, 0.9231], ["O", 0.5117, 0.8233, 0.6973], ["Si", 0.3168, 0.1867, 0.9263], ["Zr", 0.6736, 0.5515, 0.6728], ["O", 0.8352, 0.1778, 0.6385], ["O", 0.1147, 0.0552, 0.6968], ["Si", 0.0925, 0.3551, 0.8899], ["O", 0.7973, 0.2179, 0.7501], ["N", 0.8596, 0.5274, 0.6895], ["Zr", 0.8653, 0.8262, 0.9364], ["O", 0.9728, 0.7807, 0.9084], ["O", 0.5317, 0.5149, 0.6401], ["O", 0.3377, 0.0169, 0.6965], ["O", 0.6826, 0.3317, 0.9628], ["O", 0.5138, 0.0271, 0.7407], ["Si", 0.6658, 0.0117, 0.9521], ["O", 0.3978, 0.4845, 0.7635], ["Si", 0.8238, 0.9163, 0.6603], ["O", 0.1354, 0.9856, 0.794], ["O", 0.8582, 0.0465, 0.7934], ["O", 0.2007, 0.5138, 0.7985], ["Si", 0.184, 0.6412, 0.7813]]}, "definitions": "The barrier for holes is the channel's valence edge less the insulator's, and that for electrons is the insulator's conduction edge less the channel's. By our own rule, the glass's valence edge passes over one filled level for every 20 anions, which in oxides usually puts it 0.2 to 0.7 eV under the highest, and with nitrogen can put it further. Its conduction edge passes over up to as many empty levels that are spread over fewer than ten atoms.", "run_times": ["r²SCAN and HSE06 on the channel's crystal (8 atoms): 8 s on 16 vCPUs (Intel Xeon).", "melt, quench and vibrations of the glass with PET-MAD, 6 runs (110 atoms): 989 to 2,189 s each on 4 vCPUs (AMD EPYC, Intel Xeon).", "r²SCAN relaxation of the glass in the DFT code, 6 runs (110 atoms): 156 to 483 s each on 16 vCPUs (AMD EPYC).", "levels of the glass in the DFT code, once with HSE06 and twice with dielectric-dependent PBE0, 6 runs (110 atoms): 229 to 581 s each on 16 vCPUs (AMD EPYC, Intel Xeon).", "melt and quench of the insulator on the channel with PET-MAD, 10 runs (284 atoms): 714 to 1,800 s each on 16 vCPUs (AMD EPYC, Intel Xeon).", "r²SCAN relaxation of the stack in the DFT code, 10 runs (380 atoms): 240 to 315 s each on 16 vCPUs (AMD EPYC)."]}